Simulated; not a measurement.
{"formula": "RbLiThS3", "space_group": "Cmcm", "property": "electric field gradients and quadrupole couplings", "method": {"name": "r²SCAN+rVV10", "program": "dft", "known_error": "In our tests on 74 crystals, 83 quadrupole couplings of various elements lay typically 10% from the measured ones, and within 25% four times in five, though small ones can be far off."}, "notes": ["The gradients are for atoms at rest. Vzz is the tensor's principal value of largest size. A coupling is the size of eQVzz/h, for the isotope's tabulated quadrupole moment Q (Stone, IAEA, INDC(NDS)-0833, 2021). A site's number counts its element's sites in the structure's order.", "Spin–orbit coupling is left out, which can move the gradients at and beside Th. In our tests it moved some heavy elements' by next to nothing, and Bi's in Bi₂Se₃ by over half.", "We haven't compared a gradient at Th with measurement, so the known error doesn't cover it.", "The remaining notes are on the crystal's structure and ground state.", "The gap in r²SCAN+rVV10 is typically 20 to 30% too narrow, by our tests."], "caution": "Some of these results are doubtful; see the notes after them.", "structure": {"cell": {"a": 4.193, "b": 14.026, "c": 10.802}, "sites": [["Rb", "4c", 0, 0.2603, 0.25], ["Li", "4c", 0, 0.5389, 0.25], ["Th", "4a", 0, 0, 0], ["S", "4c", 0, 0.9479, 0.25], ["S", "8f", 0, 0.3765, 0.5569]], "relaxed_in": "r²SCAN+rVV10", "starting_structure": "a calculated one from the Open Quantum Materials Database"}, "values": {"sites": {"Rb": {"Vzz_1e21_V_per_m2": 1.35, "asymmetry": 0.07, "isotope": "87Rb", "quadrupole_coupling_size_MHz": 4.37, "highest_NQR_line_MHz": 2.19}, "Li": {"Vzz_1e21_V_per_m2": -0.058, "asymmetry": 0.87, "Vzz_axis": "along c", "isotope": "7Li", "quadrupole_coupling_size_MHz": 0.056, "highest_NQR_line_MHz": 0.031}, "Th": {"Vzz_1e21_V_per_m2": 18.3, "asymmetry": 0.97, "isotope": "229Th", "quadrupole_coupling_size_MHz": 1379, "highest_NQR_line_MHz": 367}, "S1": {"Vzz_1e21_V_per_m2": -0.86, "asymmetry": 0.57, "isotope": "33S", "quadrupole_coupling_size_MHz": 1.45, "highest_NQR_line_MHz": 0.763}, "S2": {"Vzz_1e21_V_per_m2": 1.62, "asymmetry": 0.07, "isotope": "33S", "quadrupole_coupling_size_MHz": 2.72, "highest_NQR_line_MHz": 1.36}}}, "ground_state": {"method": "r²SCAN+rVV10", "program": "dft", "energy_above_hull_meV_per_atom": 0, "magnetic_order": "none"}, "notes_on_the_results": {"notes": ["Where the asymmetry is near 1, Vzz's sign and axis say little."]}, "run_times": {"this_property": ["r²SCAN+rVV10 single point with electric field gradients (12 atoms, 144 k-points): 28 s on 4 vCPUs (Intel Xeon)."]}}